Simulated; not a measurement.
{"material": "amorphous Al₀.₆Pr₀.₄O₁.₅ on 4H-SiC", "family": "amorphous insulators on GaN and silicon carbide", "design": {"channel": "4H-SiC", "host": "Al", "guest": "Pr", "share": 0.4, "nitrogen": 0}, "what": "one cell of amorphous Al₀.₆Pr₀.₄O₁.₅", "formula": "Al25Pr17O63", "method": "Quenched from the melt with the learned potential PET-MAD, which also gave the vibrations, and relaxed with its cell in r²SCAN (our DFT code). The gap with vibrations is from one snapshot, so its difference from the gap at rest is noisy. A gap is at Γ. It passes over one filled level for every 20 anions, and up to as many empty ones that are spread over fewer than ten atoms. The optical permittivity is from r²SCAN in VASP.", "check_against_measurements": {"summary": "Barriers for holes were compared with 18 photoemission values from three groups, mostly of simple oxides on GaN. A change of insulator within one group's values was 0.63 eV off, against 1.03 eV for predicting no change, but among the metal oxides alone it was hardly better than predicting no change. Barriers for electrons failed the same check (1.6 eV off, no better than no change), and oxynitrides, the interface's own dipole and the other properties are unchecked.", "properties": {"barrier for holes": {"bar": "missed, with an error in a change of 0.63 eV, where 0.5 was allowed and predicting no change gives 1.03", "least_change_taken_as_resolved": "0.65 eV"}}, "failed": {"barrier for electrons": "an error in a change of 1.63 eV, against a bar of 0.50 and 1.60 for predicting no change"}}, "known_limit": "Against 12 measured cases on GaN and SiC, ten of this method's conduction edges were within about 0.8 eV, as often high as low. MgO's was about 3 eV too low, and that of an oxide of Al and Ti 1.5 eV too high. So a change in the barrier for electrons between insulators was no better than predicting none. Where our DFT code holds a lanthanide's 4f shell in the core, it uses pslibrary's PAW files with an added f projector. That projector was set by agreement with VASP, so a repeat in VASP isn't wholly independent.", "caveats": ["The learned potential treated Pr as La. DFT has Pr with its 4f shell in the core, so the edges leave out any 4f levels.", "By our own rule, a cell is partly crystallised if its cations' strongest Bragg peak is over half a perfect crystal's. Glassy ones have 0.15 to 0.4 of it, and some lie between.", "The hybrid's gaps of these glasses can miss those of real films by about 2 eV either way. Silica's is 9.9 eV against a measured 8.9 (Afanas'ev and Stesmans, 2000), and MgO's barriers on GaN are 2.3 eV for holes and 0.1 for electrons, against a measured 1.2 and 2.8 (Supardan and colleagues, 2019)."], "quench_ps": 14.1, "partly_crystallised": false, "density_g_cm3": 4.469, "optical_permittivity_zz": 3.208, "gap_ev": {"r2scan": 4.036, "hse06": 5.032, "dielectric_dependent_pbe0": 6.336, "dielectric_dependent_pbe0_with_vibrations": 6.18}, "cations": {"Al": {"anions_around": 4.16, "median_bond_angstrom": 1.764}, "Pr": {"anions_around": 6.647, "median_bond_angstrom": 2.463}}, "largest_force_left_ev_angstrom": 0.043, "structure_from_learned_potential": {"lattice_angstrom": [[11.558, 0.0, 0.0], [0.0, 11.558, 0.0], [0.0, 0.0, 11.558]], "sites_fractional": [["O", 0.0382, 0.3066, 0.0615], ["Pr", 0.9127, 0.3163, 0.6093], ["O", 0.156, 0.5643, 0.484], ["O", 0.3128, 0.3862, 0.4921], ["O", 0.822, 0.8494, 0.952], ["O", 0.9227, 0.4707, 0.4743], ["Al", 0.0998, 0.357, 0.9314], ["Al", 0.216, 0.4614, 0.5884], ["Al", 0.6288, 0.64, 0.2319], ["Al", 0.9614, 0.0801, 0.3669], ["Al", 0.8779, 0.6672, 0.2359], ["Al", 0.0406, 0.5146, 0.3922], ["Al", 0.7051, 0.0315, 0.4523], ["O", 0.2664, 0.1492, 0.6438], ["O", 0.234, 0.4263, 0.9365], ["O", 0.2295, 0.7829, 0.7819], ["Al", 0.9387, 0.543, 0.7942], ["O", 0.7422, 0.1499, 0.5445], ["O", 0.0095, 0.8557, 0.7988], ["Pr", 0.6239, 0.821, 0.6995], ["O", 0.4591, 0.6322, 0.0189], ["O", 0.1201, 0.3578, 0.6436], ["Pr", 0.7851, 0.6128, 0.531], ["Al", 0.0361, 0.1564, 0.0814], ["O", 0.3205, 0.5387, 0.6625], ["O", 0.4574, 0.9426, 0.6895], ["O", 0.9102, 0.8166, 0.2392], ["O", 0.6897, 0.0307, 0.7664], ["O", 0.9504, 0.2224, 0.4238], ["Pr", 0.6365, 0.4288, 0.7458], ["Pr", 0.2436, 0.0397, 0.2595], ["Al", 0.8769, 0.7844, 0.821], ["O", 0.2739, 0.0084, 0.8555], ["Pr", 0.152, 0.8753, 0.9661], ["O", 0.1363, 0.2277, 0.8521], ["O", 0.0192, 0.1511, 0.2335], ["O", 0.1688, 0.7588, 0.3358], ["O", 0.7006, 0.1636, 0.1827], ["Al", 0.0953, 0.7534, 0.7154], ["O", 0.6575, 0.8992, 0.5076], ["Pr", 0.41, 0.1894, 0.5017], ["O", 0.7775, 0.2513, 0.7571], ["Pr", 0.7869, 0.973, 0.1497], ["Al", 0.1991, 0.7155, 0.4765], ["O", 0.8211, 0.0285, 0.3534], ["Pr", 0.7249, 0.3045, 0.3685], ["O", 0.4998, 0.8934, 0.9892], ["Al", 0.5516, 0.7505, 0.9969], ["O", 0.5084, 0.6744, 0.3179], ["O", 0.7524, 0.6392, 0.3212], ["Al", 0.4762, 0.405, 0.2131], ["O", 0.5768, 0.0947, 0.39], ["O", 0.0606, 0.6099, 0.7373], ["Pr", 0.2682, 0.9415, 0.6374], ["O", 0.4477, 0.3811, 0.068], ["O", 0.6571, 0.7329, 0.1083], ["O", 0.2861, 0.2199, 0.3327], ["O", 0.3516, 0.4682, 0.2755], ["O", 0.8299, 0.4952, 0.6984], ["O", 0.3671, 0.2148, 0.9121], ["Al", 0.5415, 0.4955, 0.0087], ["O", 0.8404, 0.6102, 0.0992], ["O", 0.6037, 0.9401, 0.2177], ["O", 0.0034, 0.6053, 0.2837], ["O", 0.3491, 0.737, 0.496], ["O", 0.4638, 0.4558, 0.8656], ["Al", 0.1433, 0.2158, 0.6961], ["Al", 0.9961, 0.2939, 0.2931], ["Al", 0.771, 0.7008, 0.9916], ["Pr", 0.4883, 0.8701, 0.3952], ["O", 0.5934, 0.5007, 0.1727], ["O", 0.2228, 0.7015, 0.0183], ["Al", 0.4801, 0.9453, 0.1314], ["Pr", 0.3043, 0.6093, 0.8518], ["O", 0.6774, 0.459, 0.9478], ["Al", 0.5621, 0.1408, 0.2393], ["O", 0.6599, 0.4289, 0.5116], ["Al", 0.6803, 0.1599, 0.6823], ["O", 0.9769, 0.4246, 0.8789], ["O", 0.0088, 0.1452, 0.6802], ["O", 0.9257, 0.0846, 0.0086], ["Al", 0.0542, 0.8475, 0.2834], ["Pr", 0.4559, 0.5605, 0.4986], ["O", 0.1754, 0.1025, 0.0524], ["Al", 0.2618, 0.366, 0.3479], ["O", 0.3741, 0.8677, 0.2064], ["O", 0.5964, 0.6315, 0.6208], ["O", 0.1104, 0.3893, 0.329], ["O", 0.8721, 0.3615, 0.2421], ["O", 0.1197, 0.7965, 0.5747], ["O", 0.3429, 0.0043, 0.4468], ["Pr", 0.8427, 0.4144, 0.0517], ["O", 0.063, 0.9718, 0.3761], ["O", 0.6458, 0.7118, 0.8864], ["O", 0.5418, 0.2179, 0.6914], ["Al", 0.239, 0.138, 0.9215], ["Pr", 0.8889, 0.0626, 0.8173], ["Al", 0.3709, 0.3598, 0.9405], ["O", 0.4433, 0.0906, 0.1546], ["O", 0.8163, 0.7724, 0.6842], ["O", 0.1221, 0.8978, 0.1578], ["Pr", 0.4827, 0.0622, 0.8391], ["O", 0.5292, 0.2899, 0.293], ["O", 0.8748, 0.6461, 0.8839], ["Pr", 0.2992, 0.6798, 0.1931]]}, "structure_after_r2scan": {"lattice_angstrom": [[11.668, 0.055, 0.149], [0.055, 11.152, 0.138], [0.149, 0.138, 11.648]], "sites_fractional": [["O", 0.0471, 0.3148, 0.0642], ["Pr", 0.9183, 0.3099, 0.6053], ["O", 0.1568, 0.5697, 0.489], ["O", 0.31, 0.3886, 0.4842], ["O", 0.8291, 0.8568, 0.9467], ["O", 0.9232, 0.4786, 0.4726], ["Al", 0.104, 0.3612, 0.9293], ["Al", 0.2159, 0.4598, 0.5886], ["Al", 0.6293, 0.6387, 0.2356], ["Al", 0.959, 0.0743, 0.3615], ["Al", 0.8736, 0.6806, 0.2327], ["Al", 0.0417, 0.5337, 0.3987], ["Al", 0.7043, 0.0222, 0.4524], ["O", 0.272, 0.1502, 0.6473], ["O", 0.2394, 0.4272, 0.9328], ["O", 0.223, 0.777, 0.7783], ["Al", 0.9324, 0.5376, 0.7881], ["O", 0.7415, 0.1435, 0.5419], ["O", 0.0066, 0.8581, 0.7936], ["Pr", 0.6259, 0.8153, 0.6979], ["O", 0.4632, 0.6381, 0.0167], ["O", 0.1165, 0.355, 0.6416], ["Pr", 0.7759, 0.6111, 0.5275], ["Al", 0.0356, 0.1599, 0.0827], ["O", 0.3208, 0.527, 0.6648], ["O", 0.4624, 0.9378, 0.6826], ["O", 0.9087, 0.8332, 0.2174], ["O", 0.687, 0.0215, 0.7671], ["O", 0.9498, 0.2207, 0.4223], ["Pr", 0.6381, 0.4255, 0.7513], ["Pr", 0.2373, 0.0238, 0.2631], ["Al", 0.8753, 0.783, 0.8139], ["O", 0.2732, 0.9985, 0.8568], ["Pr", 0.1406, 0.8639, 0.9595], ["O", 0.1413, 0.2256, 0.8555], ["O", 0.0175, 0.1537, 0.233], ["O", 0.1925, 0.7617, 0.3407], ["O", 0.6934, 0.1859, 0.1874], ["Al", 0.0929, 0.7535, 0.7092], ["O", 0.661, 0.8796, 0.5001], ["Pr", 0.3998, 0.1878, 0.4861], ["O", 0.7835, 0.2423, 0.752], ["Pr", 0.7879, 0.9855, 0.1469], ["Al", 0.213, 0.7207, 0.4814], ["O", 0.816, 0.0339, 0.348], ["Pr", 0.7236, 0.2973, 0.3637], ["O", 0.5038, 0.9092, 0.9901], ["Al", 0.5559, 0.7601, 0.9991], ["O", 0.5146, 0.6683, 0.3305], ["O", 0.7532, 0.644, 0.3185], ["Al", 0.4717, 0.4057, 0.2172], ["O", 0.5751, 0.0891, 0.3972], ["O", 0.0491, 0.6086, 0.7255], ["Pr", 0.2738, 0.9381, 0.6423], ["O", 0.4482, 0.3789, 0.0738], ["O", 0.6584, 0.7373, 0.11], ["O", 0.2661, 0.2188, 0.3332], ["O", 0.3432, 0.4752, 0.2669], ["O", 0.8284, 0.4874, 0.6944], ["O", 0.3675, 0.2053, 0.9257], ["Al", 0.5447, 0.4939, 0.0116], ["O", 0.8498, 0.6147, 0.1001], ["O", 0.6012, 0.9624, 0.2129], ["O", 0.0018, 0.6545, 0.3088], ["O", 0.3591, 0.7391, 0.5116], ["O", 0.47, 0.4524, 0.8723], ["Al", 0.1454, 0.2114, 0.7016], ["Al", 0.9964, 0.302, 0.2941], ["Al", 0.7743, 0.7055, 0.9926], ["Pr", 0.4863, 0.8672, 0.3949], ["O", 0.5914, 0.5003, 0.1738], ["O", 0.2195, 0.6869, 0.0054], ["Al", 0.478, 0.9589, 0.1307], ["Pr", 0.3179, 0.6083, 0.8487], ["O", 0.6806, 0.4573, 0.9511], ["Al", 0.5592, 0.1375, 0.2445], ["O", 0.6529, 0.4383, 0.4963], ["Al", 0.6833, 0.155, 0.6808], ["O", 0.9762, 0.4193, 0.8777], ["O", 0.0147, 0.137, 0.6876], ["O", 0.9175, 0.1016, 0.0142], ["Al", 0.0551, 0.8197, 0.2812], ["Pr", 0.4622, 0.5508, 0.5046], ["O", 0.1659, 0.0854, 0.0528], ["Al", 0.2534, 0.3722, 0.3435], ["O", 0.3835, 0.8668, 0.2077], ["O", 0.5918, 0.616, 0.642], ["O", 0.1047, 0.4083, 0.3237], ["O", 0.8732, 0.3707, 0.2432], ["O", 0.1279, 0.8065, 0.5726], ["O", 0.3357, 0.999, 0.4432], ["Pr", 0.8463, 0.4123, 0.0509], ["O", 0.0554, 0.9569, 0.3627], ["O", 0.6519, 0.7249, 0.8891], ["O", 0.5503, 0.2255, 0.6993], ["Al", 0.2391, 0.1292, 0.9269], ["Pr", 0.8846, 0.0622, 0.8239], ["Al", 0.3737, 0.3556, 0.9491], ["O", 0.4323, 0.102, 0.169], ["O", 0.8184, 0.7699, 0.6789], ["O", 0.1387, 0.8574, 0.156], ["Pr", 0.4808, 0.0628, 0.8294], ["O", 0.5174, 0.2907, 0.309], ["O", 0.8693, 0.6411, 0.8819], ["Pr", 0.2944, 0.6849, 0.1817]]}, "run_times": ["r²SCAN and HSE06 on the channel's crystal in our DFT code (8 atoms): 8 s on 16 vCPUs (Intel Xeon).", "melt, quench and vibrations of the glass with PET-MAD, 6 runs (105 atoms): 2,130 to 2,552 s each on 4 vCPUs (AMD EPYC).", "r²SCAN relaxation of the glass in our DFT code, 6 runs (105 atoms): 150 to 435 s each on 16 vCPUs (AMD EPYC, Intel Xeon).", "levels of the glass in our DFT code, once with HSE06 and twice with dielectric-dependent PBE0, 6 runs (105 atoms): 235 to 330 s each on 16 vCPUs (AMD EPYC).", "melt and quench of the insulator on the channel with PET-MAD, 10 runs (280 atoms): 670 to 3,869 s each on 16 vCPUs (AMD EPYC, Intel Xeon).", "r²SCAN relaxation of the stack in our DFT code, 10 runs (376 atoms): 255 to 521 s each on 16 vCPUs (AMD EPYC, Intel Xeon)."]}